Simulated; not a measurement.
{"formula": "SmPtGe", "space_group": "Pmmn", "property": "orbital make-up of the electronic states", "method": {"name": "r²SCAN, with Löwdin's projections of the states", "program": "our DFT code", "known_error": "In our tests on 61 crystals, our DFT code and VASP agreed within 0.05 eV on a centre and 1 point on a share nine times in ten, but another choice of orbitals often changes a share by 10 to 60% of itself, and typically moves a centre by 0.1 eV, or by 0.3 for an early metal's d and 0.7 for a metal's p."}, "notes": ["Our DFT code projects the states on free atoms' orbitals, made orthogonal by Löwdin's method, and our own script averages over energy, so counts and shares are approximate.", "A shell's centre is the mean energy of the middle 80% of its filled states, over all its element's atoms, and its marks are the means around their 10% and 90% points. Its count includes its share of the bonds, so a formally empty shell has one too.", "Energies are from the Fermi level, and states are counted down to −12 eV, or −17 for Sm 5d, Ge 4s and Ge 4p. A shell may have gaps between its marks, so its centre is a mean and needn't be a level. Weight in a distant band can pull a mark far out, and the centre too.", "Densities of states are of both spins, and are converged to about 5%, except beside narrow peaks and in dips. Those at the Fermi level are averaged over about 0.1 eV, so beside a steep edge they take in its tail.", "The rest of the states lies in shells that aren't named, such as most elements' outer s, or in no orbital, as between the atoms. Most metals' empty p shells aren't projected on, so their neighbours' counts and shares take in part of that weight.", "The d shell of Sm is wide enough to take in part of the neighbours' states, so its weight in the filled states and at the Fermi level can be too high.", "These states are calculated without spin–orbit coupling, which would split Pt 5d.", "The remaining notes are on the crystal's structure and ground state.", "Sm is calculated as trivalent, with its 4f electrons held in the core, so their moment and levels are left out. Its PAW file is pslibrary's, regenerated with an added f projector that was set by agreement with VASP.", "The ground state's values with spin–orbit coupling are our DFT code's without it, plus the changes that VASP finds in r²SCAN, since our DFT code can't add it with our PAW files that hold 4f electrons in the core."], "structure": {"origin_choice": 2, "cell": {"a": 4.422, "b": 14.402, "c": 7.59}, "sites": [["Sm", "2a", 0.25, 0.25, 0.2032], ["Sm", "2b", 0.25, 0.75, 0.208], ["Sm", "4e", 0.25, 0.0026, 0.29], ["Pt", "4e", 0.25, 0.1411, 0.5783], ["Pt", "4e", 0.25, 0.5988, 0.9173], ["Ge", "4e", 0.25, 0.1005, 0.9094], ["Ge", "4e", 0.25, 0.6552, 0.5888]], "relaxed_in": "r²SCAN", "starting_structure": "a calculated one from the Materials Project"}, "values": {"filled_shells": {"Sm 5d": {"electrons_per_atom": 2.1, "centre_eV": -2.93, "lower_mark_eV": -7.4, "upper_mark_eV": -0.5}, "Pt 5d": {"electrons_per_atom": 9.0, "centre_eV": -3.62, "lower_mark_eV": -5.0, "upper_mark_eV": -2.0}, "Ge 4s": {"electrons_per_atom": 1.4, "centre_eV": -9.05, "lower_mark_eV": -10.4, "upper_mark_eV": -3.5}, "Ge 4p": {"electrons_per_atom": 2.9, "centre_eV": -3.23, "lower_mark_eV": -5.6, "upper_mark_eV": -0.7}}, "states_at_the_fermi_level_per_eV_per_atom": 0.3, "mean_states_per_eV_per_atom_in_ranges_from_the_fermi_level": {"−1.5 to 0 eV": 0.52, "−0.3 to 0 eV": 0.34, "0 to 0.3 eV": 0.32, "0 to 1.5 eV": 0.45}, "shares_at_the_fermi_level_percent": {"Sm 5d": 40, "Ge 4p": 29, "Pt 5d": 19, "Ge 4s": 2, "the rest": 9}, "states_at_the_fermi_level_per_eV_per_atom_of_its_element": {"Sm 5d": 0.36, "Pt 5d": 0.17, "Ge 4s": 0.017, "Ge 4p": 0.26}}, "ground_state": {"method": "r²SCAN", "program": "our DFT code", "energy_above_hull_meV_per_atom": 0, "magnetic_order_without_4f_moments": "none"}, "notes_on_the_results": {"notes": ["Within 1.5 eV of the Fermi level the density of states, per eV and atom and averaged over about 0.1 eV, is highest (0.83) at −1.35 eV. It stays above half of that from −1.93 to −0.53 eV, which reaches beyond those 1.5 eV. Within 1.5 eV of the Fermi level it is lowest (0.28) at +0.10 eV."]}, "run_times": {"this_property": ["Our DFT code, r²SCAN single point with density of states (24 atoms, 120 k-points, 675-point k-mesh for the density of states): 2.6 min on 16 vCPUs (Intel Xeon)."]}}